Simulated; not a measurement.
{"formula": "LaBi3Te6", "space_group": "P2_1/m", "property": "point defect", "of": {"defect": "Bi on Te's site", "site": ["Te", "2e", 0.1217, 0.25, 0.4759]}, "method": {"name": "HSE06 supercell at one k-point, with the atoms held where r²SCAN+rVV10 left them after a search in PBEsol, and corrected for its size", "program": "VASP 6.6.1, with our DFT code for the band gap and the permittivities, and pydefect 0.10.1 for the correction"}, "notes": ["Only the nearest neighbours are listed, so longer bonds may be left out.", "The remaining notes are on the crystal's structure and ground state.", "The ground state's band edges weren't searched for again with spin–orbit coupling, so its gap with that may be too wide. The ground state's two gaps alone don't show whether spin–orbit coupling has inverted the bands.", "Without spin–orbit coupling, the gap in r²SCAN+rVV10 of a compound of Pb, Bi or Po can be far wider than the real one, as it is in PbTe and Bi₂Te₃.", "With spin–orbit coupling a gap in r²SCAN+rVV10 is usually too narrow, unless the bands are inverted, so it needn't be nearer the real one than the gap without."], "caution": "Some of these results are doubtful; see the notes after them.", "structure": {"cell": {"a": 13.141, "b": 4.403, "c": 13.132, "beta": 110.34}, "sites": [["La", "2e", 0.1959, 0.25, 0.0437], ["Bi", "2e", 0.3423, 0.25, 0.4501], ["Bi", "2e", 0.6028, 0.25, 0.1483], ["Bi", "2e", 0.9598, 0.25, 0.6953], ["Te", "2e", 0.1217, 0.25, 0.4759], ["Te", "2e", 0.2342, 0.25, 0.8005], ["Te", "2e", 0.5626, 0.25, 0.3862], ["Te", "2e", 0.6011, 0.25, 0.9201], ["Te", "2e", 0.7577, 0.25, 0.7478], ["Te", "2e", 0.9721, 0.25, 0.1081]], "relaxed_in": "r²SCAN+rVV10", "starting_structure": "a calculated one from the Alexandria database"}, "values": {"host_band_gap_eV": 1.13, "stable_charges": [0, -1], "transition_levels": [{"charges": "0/-1", "above_valence_band_eV": null, "below_conduction_band_eV": null}]}, "ground_state": {"method": "r²SCAN+rVV10", "program": "our DFT code", "energy_above_hull_meV_per_atom": 27, "magnetic_order": "none"}, "notes_on_the_results": {"notes": ["Charges from +1 to −1 were calculated, in a supercell of 60 atoms whose images lie 13.1 Å apart. There, at one mean-value k-point, away from Γ, VASP relaxed eleven defect structures with PBEsol, and then, with r²SCAN+rVV10, the best at each charge that the defect held. A relaxation stops, often at its first step in the second functional, once it is predicted to gain under 4 meV more in the first or 8 meV in the second, and that gain is counted. One that runs out of steps may have up to 50 meV left. The size correction (after Kumagai and Oba) uses a static permittivity of 25 to 43 by axis. Of three sites it is on the one that is lowest at a charge of −1, by 0.26 and 0.73 eV in PBEsol. Its other charges were started only there, and on another site its levels may differ. Of the six sites that Te has, only three were calculated.", "VASP then ran HSE06 on three of the defect's structures and on the perfect cell, with the atoms held. Those are the states that were stable in r²SCAN or might become so, and the hybrid hasn't tested any other charge. The valence-band top is the perfect cell's highest level, moved by r²SCAN's step from its k-point to the true top, and the gap of 1.1 eV is HSE06's by our DFT code. These values leave out spin–orbit coupling, which narrows the ground state's gap by 0.79 eV.", "A carrier is widely spread in the hybrid. In so small a cell its exchange with itself and the size correction then make its level too deep, so that isn't settled. In our tests such acceptors came out 0.15 to 0.35 eV deeper than measured.", "A charge of +1 isn't counted, since its last carriers are probably the band's own, which only so small a cell holds near the defect.", "As the Fermi level rises through the gap, the defect's charge seems to go from +1 to 0, then −1. (+1/0) isn't settled, and came out 0.05 eV above the valence-band top and 1.08 eV below the conduction-band bottom. (0/−1) isn't settled, and came out 0.14 eV above the valence-band top and 0.99 eV below the conduction-band bottom.", "Counting from the valence-band top, the study from r²SCAN+rVV10's energies, in the same gap, has (0/−1) shallow, under 0.01 eV from the valence-band top by a hydrogen-like model.", "At a charge of −1, it has 3 Bi at 3.05 to 3.09 Å, where Te had 3 Bi at 3.03 to 3.06 Å, and lies 0.3 Å off the site. At a charge of 0, with one unpaired electron and 48% of the atoms' spin on one Bi and three Te, it has 3 Bi at 3.08 to 3.11 Å, where Te had 3 Bi at 3.03 to 3.06 Å, and lies 0.3 Å off the site. At a charge of +1, it has 3 Bi at 3.11 to 3.16 Å and 2 Te at 3.59 to 3.78 Å, where Te had 3 Bi at 3.03 to 3.06 Å, and lies 0.3 Å off the site.", "At a charge of +1 and 0 a carrier has a wide orbital, which in so small a cell gains up to 0.06 eV too much by exchange with itself, so it may be bound that much less."], "on_the_method": {"known_error": "This sort of defect wasn't checked systematically, but donors' levels deeper than 0.1 eV were 0.3 eV from measured ones on average, and anion vacancies' 0.5 eV."}}, "run_times": {"this_property": ["Our DFT code, r²SCAN single point (20 atoms, 18 k-points): 17 s on 4 vCPUs (AMD EPYC).", "Our DFT code, r²SCAN single point (20 atoms, 56 k-points): 16 s on 16 vCPUs (AMD EPYC).", "Our DFT code, r²SCAN single point with band energies, 4 runs (20 atoms): from 13 s (36 k-points, bands at 4 k-points) to 28 s (18 k-points, bands at 45 k-points) on 16 vCPUs (AMD EPYC), summing to 90 s.", "Our DFT code, HSE06 single point with band energies (20 atoms, 18 k-points, bands at 3 k-points): 6.2 min on 32 vCPUs (AMD EPYC).", "Our DFT code, r²SCAN DFPT Γ-point phonons, permittivity and Born charges with their ground state (20 atoms, 36 k-points, 256-point k-mesh for the field's response in a reduced basis): 54 min on 16 vCPUs (AMD EPYC).", "Our DFT code, r²SCAN DFPT permittivity and Born charges with their ground state (20 atoms, 140 k-points, further k-points of its own for the field's response): 6.6 min on 16 vCPUs (AMD EPYC).", "pydefect, finite-size charge corrections, 13 runs: 2 to 4 s each on 4 vCPUs (Intel Xeon), summing to 28 s.", "Its runs, timed or not, include those on the perfect crystal, and the semilocal search for the defect's structures."]}}